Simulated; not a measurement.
{"formula": "NaPu4Br10", "space_group": "I4/m", "property": "relaxed structure and formation energy", "method": {"name": "r²SCAN+U (U = 1 eV on Pu)", "program": "dft", "known_error": "On 18 oxides and halides of Np and Pu in our tests, each left out of the fit of its elements' energies, it missed measured formation enthalpies by 0.04 eV per atom on average, but, partly against estimated enthalpies, it put some halides 0.05 to 0.27 too low."}, "notes": ["A learned potential took the relaxation's first steps, and DFT finished it. No distortion of lower symmetry was looked for, except any that an order of spins or orbitals brings, so the crystal may be unstable against one.", "The values with spin–orbit coupling rest on a further run, with no atom moved and the spins started along c. All the others leave it out.", "The hull is built from a list of measured and predicted phases of these elements, in the same method. Most of those were relaxed by a learned potential and then loosely by DFT, which in a few left the potential's cell as it was.", "The energies of the metals with a U, and of O₂, F₂ and Cl₂, each have a shift that is fitted to measured formation enthalpies.", "The density takes Pu's mass number as 244.", "The states at the Fermi level are averaged over about 0.1 eV.", "A label such as Br1 counts that element's sites, in the structure's order.", "The formation energy is relative to bcc Na, Pu's fitted energy and solid Br₂.", "Our list of phases has no other structure of this formula, so none was compared.", "In our tests, r²SCAN+U put plutonium's dihalides, Pu₂Cl₅ and Pu₂Br₅ 40 to 110 meV per atom below mixtures of the metal and the trihalide. That is doubtful, since a study of the phase diagram of Pu and PuCl₃ found no lower chloride (Los Alamos report LADC-5728).", "The moments on plutonium are the spins alone, without the orbital moment, which opposes the spin and is usually as large or larger. The real moments on plutonium, and their order, may be quite different, and in many such metals they vanish. With five 5f electrons plutonium's real moment is about 1 μB at most, and with six it is zero, so a larger spin here doesn't mean a larger real moment.", "Plutonium has no stable isotope, so this crystal is radioactive.", "The formation energy isn't corrected for spin–orbit coupling.", "r²SCAN+U can choose the wrong magnetic order, or give one to a crystal that really has none."], "caution": "Some of these results are doubtful; see the notes after them.", "structure": {"cell": {"a": 11.499, "c": 7.273}, "sites": [["Na", "2a", 0, 0, 0], ["Pu", "8h", 0.2033, 0.3977, 0], ["Br", "4d", 0, 0.5, 0.25], ["Br", "16i", 0.0995, 0.2027, 0.2519]], "relaxed_in": "r²SCAN+U (U = 1 eV on Pu)", "before_relaxation": {"source": "a calculated one from the Alexandria database", "space_group": "I4/m", "cell": {"a": 11.454, "c": 7.244}, "sites": [["Na", "2a", 0, 0, 0], ["Pu", "8h", 0.2032, 0.398, 0], ["Br", "4d", 0, 0.5, 0.25], ["Br", "16i", 0.0998, 0.2034, 0.2525]]}}, "values": {"formation_energy_eV_per_atom": -1.936, "energy_above_hull_meV_per_atom": 0, "band_gap_eV": 0.0, "states_at_fermi_level_per_eV_per_atom": 0.88, "unenhanced_sommerfeld_coefficient_mJ_per_K2_per_mol_of_atoms": 2.07, "density_g_per_cm3": 6.21, "volume_Å3_per_atom": 32.05, "magnetic_order": "ferromagnetic", "kind_of_order_is_decided_in_this_method": false, "net_moment_μB_per_formula_unit": 23.0, "band_gap_with_spin_orbit_eV": 0.0, "states_at_fermi_level_with_spin_orbit_per_eV_per_atom": 0.94, "dimensions_of_bonding": 3, "is_polar": false, "nearest_neighbours_Å": {"Pu–Br": 3.12, "Na–Br": 3.18}, "neighbours": {"Na": "8 Br at 3.18 Å [NaBr₈ cube]", "Pu": "8 Br (2 at 3.12, 4 at 3.13 and 2 at 3.19 Å) [PuBr₈ cube]", "Br1": "4 Pu at 3.19 Å", "Br2": "3 Pu (1 at 3.12 and 2 at 3.13 Å) and 1 Na at 3.18 Å"}, "lowest_mixture_of_other_formulas": [{"formula": "Pu3Br7", "space_group": "P6_3mc", "share_of_atoms": 0.667, "formation_energy_eV_per_atom": -1.959, "structure_is_from": "Alexandria"}, {"formula": "PuBr2", "space_group": "P-3m1", "share_of_atoms": 0.2, "formation_energy_eV_per_atom": -1.874, "structure_is_from": "Alexandria"}, {"formula": "NaBr", "space_group": "Fm-3m", "share_of_atoms": 0.133, "formation_energy_eV_per_atom": -1.807, "structure_is_from": "the Materials Project"}], "energy_above_that_mixture_meV_per_atom": -14}, "notes_on_the_results": {"notes": ["Through its 8 Br, Na shares edges with 12 Pu. Through its 8 Br, Pu shares edges with 3 Na and 9 Pu.", "The magnetic order is undecided, since the lowest states are too close to rank with confidence.", "In its magnetic order, a distortion strains the crystal by up to 0.7%, which is averaged out in the structure that is given. Before that averaging, half of Pu has 8 Br (4 at 3.12, 2 at 3.14 and 2 at 3.19 Å) and half has 8 Br at 3.11 to 3.19 Å.", "Occupations of the f shells' natural orbitals, out of 1 for each spin, with U = 1 eV on Pu: Pu, majority 1.00 × 3, 0.99 × 2, 0.75, 0.04 and minority 0.03, 0.01 × 6. These 5f orbitals are found without spin–orbit coupling, which would mix them, so the real states are combinations of them.", "The electrons with a U may settle in several states, and this is the lowest that a search found in this cell.", "Any gap is under 0.05 eV. Its Fermi level lies about 0.1 eV below a gap of about 0.8 eV, with 1 hole between them for every 15 atoms.", "The crystal comes out as a metal with its U, which suits insulators: a U favours moments, and an order of charges or orbitals that would open a gap can be missed."]}, "run_times": {"relaxation_and_ground_state": ["The learned potential PET-OMat, first guess at the structure, which DFT may not use (15 atoms): 10 s on 4 vCPUs (AMD EPYC).", "r²SCAN+U single point, 2 runs (15 atoms, 24 k-points, spin-polarised): 2.0 to 3.0 min each on 4 vCPUs (Intel Xeon).", "r²SCAN+U single point, 44 runs (spin-polarised): from 17 s (15 atoms, 48 k-points, light settings) to 7.6 min (15 atoms, 36 k-points) on 16 vCPUs, summing to 55 min.", "r²SCAN+U search for the lowest filling of the orbitals, 3 runs (15 atoms, spin-polarised, light settings): from 67 s (8 k-points) to 3.9 min (2×2×2 k-mesh) on 4 vCPUs (Intel Xeon), summing to 7.3 min.", "r²SCAN+U relaxation, 5 runs (15 atoms, spin-polarised): from 2.8 min (210 k-points, 2 steps) to 11 min (252 k-points, 2 steps) on 16 vCPUs, summing to 38 min.", "r²SCAN+U relaxation (30 atoms, 126 k-points, spin-polarised, 3 steps): 6.0 min on 32 vCPUs (AMD EPYC).", "r²SCAN+U single point with band energies, 3 runs (15 atoms, 252 k-points, spin-polarised): from 5.0 min (bands at 37 k-points) to 6.7 min (bands at 301 k-points) on 16 vCPUs (Intel Xeon), summing to 17 min.", "r²SCAN+U single point with density of states (15 atoms, 48 k-points, 384-point k-mesh for the density of states, spin-polarised): 49 s on 16 vCPUs (AMD EPYC).", "r²SCAN+U+SOC single point with density of states (15 atoms, 48 k-points, 384-point k-mesh for the density of states): 14 min on 32 vCPUs (Intel Xeon).", "Together these used 41 vCPU-hours."]}}